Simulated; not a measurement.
{"formula": "C11H21O2P", "space_group": "P-1", "property": "relaxed structure and formation energy", "method": {"name": "r²SCAN+rVV10", "program": "dft", "known_error": "On molecular and organic crystals with hydrogen in our tests, none with a Hubbard U, it put 14 formation energies 0.1 eV per atom below their measured enthalpies, and made volumes 5% too small, on average. Its competing phases and elements may have used any of our builds. Put on one zero, their energies agreed within 0.13 meV per atom in nine of ten, but about one magnetic run in fifty ended in another state."}, "notes": ["The hull is built from a list of measured and predicted phases of these elements, in the same method. Most of those were relaxed by a learned potential and then loosely by DFT, which in a few left the potential's cell as it was.", "The formation energy leaves out zero-point energy, which matters with so much hydrogen.", "The cohesive energy is relative to free atoms, and not to free molecules.", "An organic compound can lie far above the hull and still keep, since its bonds change only over high barriers.", "The groups are judged by their atoms' distances, and leave out bonds to metals.", "A label such as C1 counts that element's sites, in the structure's order.", "The formation energy is relative to graphite, H₂ molecules, black P (measured enthalpies usually start from red P or else from white P, which lies higher) and O₂ molecules.", "Our list of phases has no other structure of this formula, so none was compared.", "In a crystal of molecules, the gap in r²SCAN+rVV10 was typically 35 to 45% narrower than by G₀W₀ in our tests."], "structure": {"cell": {"a": 6.077, "b": 8.42, "c": 11.71, "alpha": 78.86, "beta": 86.05, "gamma": 80.18}, "sites": [["C", "2i", 0.0103, 0.0931, 0.1339], ["C", "2i", -0.0005, 0.7758, 0.3724], ["C", "2i", 0.0463, 0.8626, 0.6618], ["C", "2i", 0.1105, 0.0467, 0.255], ["C", "2i", 0.1387, 0.8632, 0.299], ["C", "2i", 0.2146, 0.6074, 0.135], ["C", "2i", 0.3382, 0.1035, 0.2503], ["C", "2i", 0.3511, 0.7376, 0.2906], ["C", "2i", 0.4036, 0.4904, 0.7838], ["C", "2i", 0.4157, 0.659, 0.1809], ["C", "2i", 0.4824, 0.2212, 0.915], ["H", "2i", 0.0132, 0.1022, 0.4267], ["H", "2i", 0.0089, 0.7739, 0.8948], ["H", "2i", 0.0482, 0.7309, 0.6889], ["H", "2i", 0.1155, 0.0362, 0.0689], ["H", "2i", 0.0849, 0.7129, 0.1087], ["H", "2i", 0.1548, 0.9429, 0.8634], ["H", "2i", 0.1409, 0.5188, 0.2007], ["H", "2i", 0.2164, 0.888, 0.661], ["H", "2i", 0.2335, 0.2756, 0.5206], ["H", "2i", 0.2661, 0.5503, 0.059], ["H", "2i", 0.2615, 0.4541, 0.7485], ["H", "2i", 0.3052, 0.6385, 0.5152], ["H", "2i", 0.3173, 0.2363, 0.2217], ["H", "2i", 0.3415, 0.546, 0.8593], ["H", "2i", 0.3374, 0.183, 0.8839], ["H", "2i", 0.4096, 0.0741, 0.3364], ["H", "2i", 0.3981, 0.8884, 0.0539], ["H", "2i", 0.4573, 0.0465, 0.1902], ["H", "2i", 0.4259, 0.2802, 0.9896], ["H", "2i", 0.4674, 0.5841, 0.7183], ["H", "2i", 0.4998, 0.7776, 0.316], ["P", "2i", 0.2201, 0.6099, 0.4128], ["O", "2i", 0.2077, 0.1841, 0.5865], ["O", "2i", 0.2117, 0.4308, 0.4206]], "relaxed_in": "r²SCAN+rVV10", "before_relaxation": {"source": "a measured one from the Crystallography Open Database", "space_group": "P-1", "cell": {"a": 6.197, "b": 8.594, "c": 11.962, "alpha": 79.05, "beta": 85.11, "gamma": 80.2}, "sites": [["C", "2i", 0.0046, 0.0773, 0.1399], ["C", "2i", 0.0051, 0.7706, 0.3744], ["C", "2i", 0.0508, 0.873, 0.6608], ["C", "2i", 0.1055, 0.0382, 0.2569], ["C", "2i", 0.1389, 0.8584, 0.3016], ["C", "2i", 0.2161, 0.6085, 0.1399], ["C", "2i", 0.3256, 0.0997, 0.2478], ["C", "2i", 0.3501, 0.7361, 0.2918], ["C", "2i", 0.4099, 0.4883, 0.7841], ["C", "2i", 0.4134, 0.6591, 0.1837], ["C", "2i", 0.4854, 0.224, 0.9112], ["H", "2i", 0.0044, 0.0989, 0.4142], ["H", "2i", 0.0168, 0.8087, 0.8863], ["H", "2i", 0.0609, 0.7593, 0.6865], ["H", "2i", 0.1016, 0.0254, 0.0864], ["H", "2i", 0.1085, 0.7015, 0.1178], ["H", "2i", 0.134, 0.9603, 0.8534], ["H", "2i", 0.1533, 0.5347, 0.199], ["H", "2i", 0.1935, 0.9032, 0.6585], ["H", "2i", 0.224, 0.2653, 0.533], ["H", "2i", 0.2626, 0.5576, 0.0752], ["H", "2i", 0.2901, 0.4566, 0.7526], ["H", "2i", 0.295, 0.6369, 0.5035], ["H", "2i", 0.3029, 0.214, 0.2229], ["H", "2i", 0.3576, 0.533, 0.8509], ["H", "2i", 0.3638, 0.1899, 0.8831], ["H", "2i", 0.3882, 0.0738, 0.321], ["H", "2i", 0.4062, 0.8678, 0.0649], ["H", "2i", 0.4236, 0.0498, 0.1937], ["H", "2i", 0.4352, 0.2766, 0.9747], ["H", "2i", 0.4716, 0.5673, 0.7286], ["H", "2i", 0.4762, 0.7744, 0.3155], ["P", "2i", 0.2226, 0.6108, 0.4127], ["O", "2i", 0.2018, 0.1922, 0.5849], ["O", "2i", 0.2156, 0.4358, 0.4209]]}}, "values": {"formation_energy_eV_per_atom": -0.246, "energy_above_hull_meV_per_atom": 126, "cohesive_energy_eV_per_atom": 4.33, "band_gap_eV": 4.36, "gap_is_direct": false, "least_direct_gap_eV": 4.38, "density_g_per_cm3": 1.24, "volume_Å3_per_atom": 8.27, "magnetic_order": "none", "covalent_groups_of_non_metals_per_formula_unit": {"C11H21O2P": 1}, "dimensions_of_bonding": 0, "is_polar": false, "nearest_neighbours_Å": {"H–O": 1.0, "C–H": 1.09, "C–O": 1.33, "C–C": 1.37, "H–P": 1.42, "P–O": 1.5}, "neighbours": {"C1, C3, C6, C7, C9 and C11": "3 H at 1.09 Å and 1 C at 1.53 to 1.54 Å", "C2": "1 O at 1.33 Å, 1 C at 1.37 Å (O–C–C 132°) and 1 P at 1.78 Å", "C4 and C10": "4 C at 1.52 to 1.55 Å", "C5": "3 C (1 at 1.37, 1 at 1.52 and 1 at 1.53 Å)", "C8": "1 H at 1.10 Å, 2 C at 1.53 and 1.55 Å (C–C–C 122°) and 1 P at 1.84 Å", "H1, H2, H3, H4, H5, H6, H7, H8, H10, H11, H13, H14, H15, H16, H17, H18, H19, H20 and H21": "1 C at 1.09 to 1.10 Å", "H9": "1 O at 1.00 Å, facing 1 O at 1.57 Å (O–H···O 166°)", "H12": "1 P at 1.42 Å", "P": "1 H at 1.42 Å, 1 O at 1.50 Å and 2 C at 1.78 and 1.84 Å", "O1": "1 H at 1.00 Å and 1 C at 1.33 Å", "O2": "1 P at 1.50 Å"}, "lowest_mixture_of_other_formulas": [{"formula": "CH4", "space_group": "I-43m", "share_of_atoms": 0.548, "formation_energy_eV_per_atom": -0.258, "structure_is_from": "the Materials Project"}, {"formula": "C4H12P2O3", "space_group": "C2/c", "share_of_atoms": 0.2, "formation_energy_eV_per_atom": -0.635, "structure_is_from": "OQMD"}, {"formula": "C", "share_of_atoms": 0.157}, {"formula": "CH5PO3", "space_group": "P2_1/c", "share_of_atoms": 0.095, "formation_energy_eV_per_atom": -1.091, "structure_is_from": "the Materials Project"}], "energy_above_that_mixture_meV_per_atom": 126}, "measured": ["Measured at an unlisted temperature: a = 6.197 Å, b = 8.594 Å, c = 11.962 Å, α = 79.05°, β = 85.11° and γ = 80.20° (Ionkin et al., Chemical communications (Cambridge, England), 2008; COD 7103466). The relaxed volume is 5.9% smaller. In the measured cell, the relaxed fractional coordinates put every atom but H within 0.15 Å of its measured place, and every H within 0.31 Å. A measured place of H is often rough, above all where it was found with X-rays, which hardly see H and put it too near the atom that it is bonded to."], "notes_on_the_results": {"notes": ["DFT reaches this structure both by itself and after a learned potential has taken the relaxation's first steps. No distortion of lower symmetry was looked for, except any that an order of spins or orbitals brings, so the crystal may be unstable against one.", "Its volume ends 6% smaller than in the measured structure from which it began. The calculation leaves out thermal and zero-point expansion.", "The strongest bonds, judged by their lengths, form separate C₁₁H₂₁PO₂ groups, and the shortest contact between those is H–O at 1.57 Å. Between atoms other than H it is O–O at 2.56 Å.", "No moments survive from a start with parallel spins.", "The band gap is indirect, from the zone-boundary point k = (0, 0.5, 0) to a point near k = (−0.46, 0.3, 0.16). The least direct gap lies at a point near k = (0.01, −0.16, 0.15). Here k is in the reciprocal axes of the conventional cell."]}, "run_times": {"relaxation_and_ground_state": ["The learned potential PET-MAD, first guess at the structure, which DFT may not use (70 atoms): 30 s on 4 vCPUs (Intel Xeon).", "r²SCAN+rVV10 single point, 2 runs (70 atoms, 18 k-points, spin-polarised): 13 to 14 s each on 16 vCPUs (AMD EPYC).", "r²SCAN+rVV10 relaxation, 4 runs (70 atoms): from 16 s (12 k-points, 7 steps) to 31 s (18 k-points, 13 steps) on 16 vCPUs (AMD EPYC), summing to 98 s.", "r²SCAN+rVV10 single point with band energies, 3 runs (70 atoms, 24 k-points): from 10 s (bands at 15 k-points) to 28 s (bands at 110 k-points) on 16 vCPUs (AMD EPYC), summing to 60 s.", "Together these used 51 vCPU-minutes."]}}